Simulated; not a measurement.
{"formula": "Cu2Mn3O8", "space_group": "C2/m", "property": "lattice thermal conductivity", "of": {"temperature_K": 300}, "method": {"name": "the phonons' Boltzmann equation with three-phonon, four-phonon and isotope scattering but none by spins, and wave-like tunnelling between branches, on forces from r²SCAN+U", "program": "The DFT code, phono3py 4.13 and FourPhonon 1.3, with our own scripts for the force constants", "known_error": "In our test of r²SCAN near 300 K on 44 crystals that are bonded in three dimensions, it lay typically 13% above single crystals' measured values and 50% above polycrystals', and one in ten was off by a factor of 2. None of those was a metal or a magnet, or held hydrogen."}, "notes": ["The crystal is taken as perfectly ordered, and any mixing of its elements on one kind of site, as in a solid solution, would usually lower the conductivity, and greatly if their masses differ widely.", "The conductivity is a mean over directions, for the perfect lattice as it is at 0 K, whether or not that survives to this temperature.", "The force constants were fitted to the forces in 54 randomly displaced supercells, with Born charges found by perturbation theory with PBEsol+U, on the crystal as relaxed in that, with a U of 7 eV on Cu and 3.9 eV on Mn.", "The forces are those of the antiferromagnetic state that was calculated, at 0 K. Heat that the spins carry is left out, and so is their scattering of phonons. That scattering would lower the lattice's part, above all where the spins are disordered. In our test at 300 K, MnF₂, MnO and MnTe, and NiO and Fe₂O₃ with a U, came out at 0.7 to 1.4 times their measured conductivities, but Cr₂O₃ at 3.4 times.", "The strongest bonds set the cubic forces' share, which says little of a loosely held atom.", "The carriers' medians are weighted by the heat that each mode carries, and that of the free path needn't be the product of the other two. These medians follow whichever modes still carry the heat, so more scattering can raise them.", "Branches are counted from the lowest at each wavevector.", "The phonons' mesh has 630 wavevectors, and a listed mode's share of the heat is that of all its equivalent wavevectors together. The modes nearest Γ also stand for the longer waves that the mesh misses, so their shares, and those of the lowest frequencies, depend on the mesh.", "Tunnelling between branches is in the conductivity, and is left out of the shares of the heat and of the medians.", "The grains' walls are taken to scatter every phonon. The values by axis within one grain have the bulk crystal's tunnelling.", "An element's sites are numbered in the order in which the structure lists them.", "The heat capacity and the diffusivity too are the vibrations' alone.", "Wavevectors q are in the reciprocal axes of the conventional cell.", "The remaining notes are on the crystal's structure and ground state.", "r²SCAN binds monovalent Cu in oxides too weakly against divalent Cu and the metal, by about 0.1 eV for each Cu atom in our test against measurement. So it makes Cu₂O unstable against CuO and Cu, though the real one is stable.", "r²SCAN+U can choose the wrong magnetic order, or give one to a crystal that really has none."], "caution": "The crystal's structure or ground state is in some doubt; see the notes after the results.", "values": {"conductivity_W_per_m_K": 14, "conductivity_by_axis_W_per_m_K": {"a": 10, "b": 16, "c": 16}, "principal_conductivities_W_per_m_K": [10, 16, 17], "isotopically_pure_conductivity_W_per_m_K": 15, "conductivity_in_100_nm_grains_W_per_m_K": 8.1, "conductivity_by_axis_within_one_100_nm_grain_W_per_m_K": {"a": 5.0, "b": 10, "c": 8.9}, "frequency_below_which_heat_is_carried_in_100_nm_grains_cm-1": {"50%": 103, "90%": 286}, "percent_of_heat_by_the_lowest_three_branches_in_100_nm_grains": 67, "lattice_thermal_diffusivity_mm2_per_s": 4.9, "isochoric_heat_capacity_MJ_per_m3_K": 2.98, "heat_carriers": {"median_free_path_nm": 65, "median_speed_km_per_s": 3.8, "median_lifetime_ps": 15, "percent_of_heat_capacity_that_carries_half_the_heat": 0.68}, "frequency_below_which_heat_is_carried_cm-1": {"50%": 78, "90%": 215}, "percent_of_heat_by_frequency_cm-1": {"0 to 50": 23, "50 to 100": 45, "100 to 150": 14, "150 to 200": 7, "200 to 250": 4, "250 to 300": 2, "300 to 350": 1, "over 350": 4}, "percent_of_heat_by_branch": {"1": 29, "2": 27, "3": 25, "4": 1, "5": 2, "6": 1, "7 to 39": 14}, "modes_that_carry_the_most_heat": [{"branch": 3, "at": "q = (1/5, 0, 0)", "equivalent_wavevectors": 2, "frequency_cm-1": 47, "speed_km_per_s": 6.7, "lifetime_ps": 67, "percent_of_heat": 3.4}, {"branch": 3, "at": "q = (0, 1/7, 0)", "equivalent_wavevectors": 2, "frequency_cm-1": 70, "speed_km_per_s": 7.9, "lifetime_ps": 36, "percent_of_heat": 3.4}, {"branch": 3, "at": "q = (0, 0, 1/9)", "equivalent_wavevectors": 2, "frequency_cm-1": 56, "speed_km_per_s": 7.1, "lifetime_ps": 51, "percent_of_heat": 3.3}, {"branch": 1, "at": "q = (0, 0, 1/9)", "equivalent_wavevectors": 2, "frequency_cm-1": 28, "speed_km_per_s": 4.3, "lifetime_ps": 110, "percent_of_heat": 2.6}, {"branch": 2, "at": "q = (0, 1/7, 1/9)", "equivalent_wavevectors": 4, "frequency_cm-1": 52, "speed_km_per_s": 4.4, "lifetime_ps": 52, "percent_of_heat": 2.3}, {"branch": 1, "at": "q = (1/5, 1/7, 0)", "equivalent_wavevectors": 4, "frequency_cm-1": 40, "speed_km_per_s": 3.7, "lifetime_ps": 61, "percent_of_heat": 2.0}, {"branch": 1, "at": "q = (1/5, 0, −1/9)", "equivalent_wavevectors": 2, "frequency_cm-1": 32, "speed_km_per_s": 4.2, "lifetime_ps": 90, "percent_of_heat": 1.9}, {"branch": 3, "at": "q = (1/5, 1/7, −1/9)", "equivalent_wavevectors": 4, "frequency_cm-1": 87, "speed_km_per_s": 6.8, "lifetime_ps": 19, "percent_of_heat": 1.9}], "heat_capacity_weighted_anharmonic_linewidth_percent_of_frequency": 1.1, "cubic_forces_at_classical_thermal_displacements_percent_of_harmonic": 14, "four_phonon_percent_of_heat_carrying_phonons_scattering": 4, "tunnelling_percent_of_conductivity": 2}, "structure": {"cell": {"a": 9.601, "b": 5.635, "c": 4.934, "beta": 100.83}, "sites": [["Cu", "4i", 0.2825, 0, 0.9329], ["Mn", "2a", 0, 0, 0], ["Mn", "4h", 0, 0.258, 0.5], ["O", "4i", 0.1006, 0, 0.362], ["O", "4i", 0.3973, 0, 0.6157], ["O", "8j", 0.1193, 0.2283, 0.8639]], "relaxed_in": "r²SCAN+U (U = 1.7 eV on Mn)", "starting_structure": "a measured one from the Crystallography Open Database"}, "ground_state": {"method": "r²SCAN+U", "program": "dft", "energy_above_hull_meV_per_atom": 12, "magnetic_order": "antiferromagnetic"}, "notes_on_the_results": {"notes": ["The direction of the lowest principal value lies 10° from a.", "The conductivity would be 4% higher without four-phonon scattering, and 1% lower in the relaxation-time approximation.", "Our own correction for the longest sound waves, which phono3py's mesh samples poorly, gives 15% of the conductivity.", "Tunnelling isn't calculated again for the mean values without four-phonon scattering, with one isotope of each element and in grains, but is held at 0.36 W/(m K).", "By the fitted force constants, the lowest optical mode at Γ is 155 cm⁻¹, moving the atoms mostly along c, with 98% of its kinetic energy on Cu; and the lowest mode of the waves that double the cell, at the zone-boundary point q = (1, 0, 0), is 74 cm⁻¹, moving the atoms mostly along c, with 48% of its kinetic energy on Mn (32% on Mn2 and 16% on Mn1), 33% on O (14% on O3 and 11% on O1) and 19% on Cu.", "A separate calculation of its harmonic spectrum, by frozen waves, found no imaginary mode at its own wavevectors.", "The remaining notes are on the crystal's structure and ground state.", "In rougher runs, whose k-points may differ, another magnetic order has nearly the lowest one's energy, and a gap in r²SCAN+U that is about 0.5 eV narrower.", "The crystal has moments on Cu, which has no U, and in our tests on such compounds the gap in r²SCAN+U was typically a third of HSE06's."]}, "run_times": {"this_property": ["Drawing of randomly displaced supercells: 2 s on 4 vCPUs (Intel Xeon).", "r²SCAN+U single point, 58 runs (spin-polarised): from 52 s (78 atoms, 12 k-points) to 2.9 min (104 atoms, 12 k-points) on 16 vCPUs, summing to 91 min.", "PBEsol+U single point, 2 runs (26 atoms, 32 k-points, spin-polarised): 18 s each on 4 vCPUs (AMD EPYC).", "PBEsol+U single point (26 atoms, 144 k-points, spin-polarised): 20 s on 16 vCPUs (AMD EPYC).", "PBEsol+U search for the lowest filling of the orbitals (26 atoms, 12 k-points, spin-polarised, light settings): 69 s on 4 vCPUs (AMD EPYC).", "PBEsol+U relaxation (26 atoms, 32 k-points, spin-polarised, 5 steps): 13 s on 16 vCPUs (AMD EPYC).", "PBEsol+U single point with band energies, 3 runs (26 atoms, 144 k-points, spin-polarised): from 19 s (bands at 10 k-points) to 35 s (bands at 102 k-points) on 16 vCPUs (AMD EPYC), summing to 75 s.", "PBEsol+U DFPT permittivity and Born charges with their ground state (26 atoms, 96 k-points, 384-point k-mesh for the field's response in a reduced basis, spin-polarised): 8.4 min on 32 vCPUs (AMD EPYC).", "phono3py and FourPhonon, phonon Boltzmann transport with three-phonon scattering and randomly sampled four-phonon processes, after a fit of force constants to given forces (13 atoms, 630 three-phonon q-points): 9.4 min on 16 vCPUs (AMD EPYC).", "Together these used 32 vCPU-hours."]}}